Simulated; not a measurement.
{"formula": "BaLaScO4", "space_group": "I4mm", "property": "dielectric response", "method": {"name": "r²SCAN perturbation theory, at 0 K", "program": "dft"}, "notes": ["The indices and the reflectance, at normal incidence, hold well below the gap and above the vibrations, and the polarisability is by Clausius and Mossotti's relation. A single permittivity is a mean over directions, and the single index and the reflectance follow from the mean electronic permittivity. The principal indices are listed lowest first, and the birefringence is their spread.", "Tensors have x along a and y in the plane of a and b, and a Born tensor is that of the atom at its site's listed position, with a row for each direction of the field. An element's sites are numbered in the structure's order.", "The listed frequencies are harmonic, at Γ and transverse, with each degenerate set given once, and a negative one is imaginary. Stability away from Γ wasn't calculated.", "The remaining notes are on the crystal's structure and ground state.", "The gap in r²SCAN is typically 20 to 30% too narrow, by our tests."], "structure": {"cell": {"a": 4.08, "c": 12.904}, "sites": [["Ba", "2a", 0, 0, 0], ["La", "2a", 0, 0, 0.2857], ["Sc", "2a", 0, 0, 0.6454], ["O", "2a", 0, 0, 0.4697], ["O", "2a", 0, 0, 0.8097], ["O", "4b", 0, 0.5, 0.1585]], "relaxed_in": "r²SCAN", "starting_structure": "a calculated one from the Alexandria database"}, "values": {"static_permittivity": null, "electronic_permittivity": 4.46, "ionic_permittivity": null, "refractive_index": 2.11, "principal_refractive_indices": [2.093, 2.093, 2.15], "birefringence": 0.057, "reflectance_below_the_gap": 0.128, "electronic_polarisability_Å3_per_formula_unit": 13.7, "static_permittivity_tensor": null, "electronic_permittivity_tensor": [[4.38, 0, 0], [0, 4.38, 0], [0, 0, 4.62]], "born_charges_e": [{"site": "Ba", "mean": 2.68, "tensor": [[2.4, 0, 0], [0, 2.4, 0], [0, 0, 3.24]]}, {"site": "La", "mean": 4.04, "tensor": [[3.86, 0, 0], [0, 3.86, 0], [0, 0, 4.4]]}, {"site": "Sc", "mean": 4.06, "tensor": [[4.17, 0, 0], [0, 4.17, 0], [0, 0, 3.83]]}, {"site": "O1", "mean": -2.67, "tensor": [[-2.08, 0, 0], [0, -2.08, 0], [0, 0, -3.84]]}, {"site": "O2", "mean": -2.62, "tensor": [[-2.32, 0, 0], [0, -2.32, 0], [0, 0, -3.22]]}, {"site": "O3", "mean": -2.74, "tensor": [[-3.56, 0, 0], [0, -2.47, 0], [0, 0, -2.2]]}], "infrared_active_frequencies_cm-1": [-67, 109, 183, 204, 208, 229, 240, 304, 448, 519, 571], "permittivity_that_each_adds": null, "other_optical_frequencies_cm-1": [244], "highest_polar_longitudinal_frequency_cm-1": 670}, "ground_state": {"method": "r²SCAN", "program": "dft", "energy_above_hull_meV_per_atom": 47, "magnetic_order": "none"}, "notes_on_the_results": {"notes": ["The static permittivity is too unsure to count as a result. A vibration at Γ is imaginary, at 67i cm⁻¹, so in r²SCAN the crystal would distort, unless zero-point motion or heat holds it. The ions' response holds only at a minimum. Moving the atoms along the vibration at 67i cm⁻¹ would lower the space group to Cm, or further, depending on how its components are combined. From the electrons and the real vibrations alone, the static permittivity would be 17.8 in the plane of a and b and 29.2 along c, with a mean of 21.6. That leaves out a polar vibration that came out imaginary or at zero, so a real crystal's value may be far higher for a field along that vibration's dipole.", "The lowest optical vibration's kinetic energy is 56% O and 38% La, and the highest one's 90% O.", "By site, the lowest vibration's kinetic energy is 52% O2 and 38% La."], "on_the_method": {"known_error": "In our tests against measurements, in r²SCAN, electronic permittivities under 5, in transition metals' compounds, were typically 10% off (4 crystals)."}}, "run_times": {"this_property": ["r²SCAN DFPT Γ-point phonons, permittivity and Born charges with their ground state (7 atoms, 100 k-points, further k-points of its own for the field's response): 51 s on 4 vCPUs (Intel Xeon)."]}}